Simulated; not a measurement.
{"formula": "Cu3CdTi4O12", "space_group": "Im-3", "property": "relaxed structure and ground state", "method": {"name": "r²SCAN0", "program": "dft", "in_general": "The crystal is relaxed with density functional theory in a plane-wave PAW code, using r²SCAN0, a hybrid of r²SCAN with a quarter of exact exchange, with spin. DFT starts from a learned potential's guess (PET-MAD or PET-OMat) where that lies near the starting structure, and from the starting structure too where the guess goes far. A few collinear magnetic orders are tried wherever a moment survives, and the relaxation keeps the starting symmetry unless such an order lowers it. All this is at 0 K, for perfectly ordered crystals, without zero-point energy, spin–orbit coupling, a Hubbard U or long-range dispersion forces. Here r²SCAN relaxes each crystal first and searches its magnetic orders. r²SCAN0 then relaxes it again on a coarser k-mesh, and its energy is corrected to the usual mesh by the change that r²SCAN shows between the two. In HSE06, where we tested it, that leaves an error of about 2 meV per atom in an insulator, and up to 20 in a metal. Where both functionals give a crystal no moments and a gap of over 0.15 eV, and r²SCAN shows that the coarser mesh displaces its structure, that is corrected in the same way."}, "structure": {"cell": {"a": 7.338}, "sites": [["Cu", "6b", 0, 0.5, 0.5], ["Cd", "2a", 0, 0, 0], ["Ti", "8c", 0.25, 0.25, 0.25], ["O", "24g", 0, 0.18, 0.3038]], "relaxed_in": "r²SCAN0", "starting_structure": "a measured one from the Crystallography Open Database", "before_relaxation": {"space_group": "Im-3", "cell": {"a": 7.39}, "sites": [["Cu", "6b", 0, 0.5, 0.5], ["Cd", "2a", 0, 0, 0], ["Ti", "8c", 0.25, 0.25, 0.25], ["O", "24g", 0, 0.173, 0.306]]}}, "values": {"volume_Å3_per_atom": 9.88, "density_g_per_cm3": 5.77, "band_gap_eV": 4.64, "least_direct_gap_eV": 4.77, "magnetic_order": "antiferromagnetic", "net_spin_moment_μB_per_formula_unit": 0.0, "largest_atomic_spin_moment_μB": 0.78}, "measured": ["Measured at an unlisted temperature: a = 7.390 Å (Izvestiya Akademii Nauk SSSR, Neorganicheskie Materialy 27, 1991, 1991; COD 1536897). The relaxed volume is 2.1% smaller. In the measured cell, the relaxed fractional coordinates put every atom within 0.06 Å of its measured place."], "notes_on_the_results": {"notes": ["Relaxed Cu₃CdTi₄O₁₂: space group Im-3, 20 atoms in the primitive cell, 9.88 Å³ per atom, 5.77 g/cm³", "Neighbours: Cu has 8 O (4 at 1.95 and 4 at 2.75 Å) [CuO₄ square, angles 85 to 95°; 4 more O at 3.24 Å]. Cd has 12 O at 2.59 Å [CdO₁₂ icosahedron]. Ti has 6 O at 1.95 Å [TiO₆ octahedron]. O has 2 Ti at 1.95 Å, 2 Cu at 1.95 and 2.75 Å and 1 Cd at 2.59 Å. The shortest Cu–Ti distance is 3.18 Å, Cd–Ti 3.18 Å, Cu–Cu 3.67 Å, Cu–Cd 3.67 Å and Ti–Ti 3.67 Å.", "Formation energy: −2.460 eV per atom, from fcc Cu (space group Fm-3m), hcp Cd (space group P6_3/mmc), ω-Ti (space group P6/mmm; r²SCAN0 puts this form 25 meV per atom lower than hcp Ti) and O₂ molecules.", "Magnetism: antiferromagnetic, with no net moment. Spins are opposed in all of the Cu–Cu pairs at 3.67 Å and in none at 5.19 Å. The spins form alternating (111) layers, 2.1 Å apart. The moments within atomic spheres, whose radii are about 0.4 of each atom's shortest bond and so grow with it, are Cu ±0.78, O ±0.05 μB. r²SCAN searched the magnetic orders from five collinear starts, and its best with opposed spins was then relaxed in r²SCAN0, as were parallel spins. In r²SCAN0 it lies 1.6 meV per Cu below them. In r²SCAN itself, the best order with opposed spins lies 6.8 meV per Cu below parallel spins.", "r²SCAN had relaxed the crystal to 10.07 Å³ per atom.", "Band gap (r²SCAN0): 4.64 eV, indirect. The least direct gap is 4.77 eV. That is in the zone of the magnetic cell, which is twice as large as the crystal's primitive cell and folds its bands. On this structure r²SCAN's gap is 1.24 eV, and its least direct gap is 1.34 eV."]}, "run_times": {"this_calculation": ["r²SCAN single point, 9 runs: from 11 s (20 atoms, 4×4×4 k-mesh, light settings) to 40 s (40 atoms, 32 k-points, spin-polarised, light settings) on 4 vCPUs (Intel Xeon), summing to 3.4 min.", "r²SCAN single point, 3 runs (40 atoms, spin-polarised): from 12 s (32 k-points, light settings) to 19 s (5×5×5 k-mesh) on 16 vCPUs, summing to 50 s.", "r²SCAN relaxation (20 atoms, 5×5×5 k-mesh, spin-polarised, 5 steps): 13 s on 16 vCPUs (AMD EPYC).", "r²SCAN0 single point (40 atoms, 16 k-points, spin-polarised): 59 s on 32 vCPUs (AMD EPYC).", "r²SCAN0 single point (20 atoms, 32 k-points, spin-polarised): 25 s on 16 vCPUs (AMD EPYC).", "PBEsol+U single point, 4 runs (spin-polarised): from 9 s (20 atoms, 3×3×3 k-mesh) to 20 s (40 atoms, 2×2×2 k-mesh) on 4 vCPUs, summing to 51 s.", "PBEsol+U search for the lowest filling of the orbitals, 2 runs (spin-polarised, light settings): 9 s (40 atoms, 2×2×2 k-mesh) and 10 s (20 atoms, 3×3×3 k-mesh) on 4 vCPUs.", "r²SCAN0 single point (40 atoms, 16 k-points, spin-polarised): 4.3 min on 32 vCPUs (Intel Xeon).", "r²SCAN0 single point (20 atoms, 32 k-points, spin-polarised): 1.8 min on 16 vCPUs (Intel Xeon).", "r²SCAN0 relaxation (40 atoms, 16 k-points, spin-polarised, 5 steps): 1.8 min on 32 vCPUs (AMD EPYC).", "r²SCAN0 relaxation (20 atoms, 32 k-points, spin-polarised, 5 steps): 65 s on 16 vCPUs (AMD EPYC).", "r²SCAN single point with band energies, 2 runs (40 atoms, 5×5×5 k-mesh, spin-polarised): 19 s (bands at 10 k-points) and 30 s (bands at 17 k-points) on 16 vCPUs.", "r²SCAN0 single point with band energies (40 atoms, 3×3×3 k-mesh, bands at 3 k-points, spin-polarised): 55 s on 32 vCPUs (AMD EPYC).", "Together these used 6.0 vCPU-hours."]}}